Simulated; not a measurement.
{"formula": "Y5Si0.75Sn2.25", "space_group": "P6_3/mcm", "property": "random alloy", "of": {"alloy": "Y5(Si1-xSnx)3", "x": 0.75}, "method": {"name": "r²SCAN on a special quasirandom cell of 64 atoms, at 0 K and without the entropy of mixing", "program": "The DFT code, and icet 4.0 for the arrangement", "known_error": "We have no test on such alloys, and in our tests on eight alloys of two metals, the mixing energy missed the measured or fitted one by 17 meV per atom on average, and by 48 in Cu–Au."}, "notes": ["r²SCAN puts grey tin, the reference for Sn, about 0.1 eV per atom too far below white tin, the metal (against the real difference in Mehl et al., arXiv:2010.07168). So a metal's formation energy can be about 0.1 eV too high for each Sn atom, as our fit to measured intermetallics also finds, with a wide scatter. That changes its energy above the hull only where elemental Sn is a competing phase."], "structure": {"cell": {"a": 8.834, "c": 6.551}, "sites": [["Y", "4d", "1/3", "2/3", 0], ["Y", "6g", 0.2409, 0, 0.25], [{"Si": 0.25, "Sn": 0.75}, "6g", 0.6059, 0, 0.25]], "relaxed_in": "r²SCAN", "starting_structure": "one between the relaxed Y5Si3 and Y5Sn3, both begun in the structure of Y5Si3, which is a calculated one from the Materials Project"}, "values": {"mixing_energy_meV_per_atom": 12.4, "interaction_parameter_eV_per_shared_site": 0.176, "formation_energy_eV_per_atom": -0.833, "net_spin_moment_μB_per_atom": 0.05, "density_g_per_cm3": 5.5, "volume_Å3_per_atom": 27.67, "volume_above_vegards_law_percent": 0.1}, "ground_state": {"method": "r²SCAN", "program": "dft", "energy_above_hull_meV_per_atom": 12}, "notes_on_the_results": {"notes": ["The mixing energy takes the end members on the cell's own k-points, and would be 12.4 meV per atom with them on their usual meshes. In our tests on small cells of metals, the k-points left errors of up to 4 meV per atom in the mixing energy.", "The cell's spins were started in the ferromagnetic order that was found for Y5Sn3. No other start was tried, so a lower state may exist, and a real alloy's spins may be disordered. The mixing energy is taken from each end member's own lowest state, which for Y5Si3 has no moments.", "The structure is the supercell's average, in Y5Si3's symmetry, and the atoms lie up to 0.18 Å from its sites. A learned potential took the relaxation's first steps, and DFT finished it.", "The formation energy is relative to hcp Y (ferromagnetic in r²SCAN, unlike the real metal; the moments lower that metal by about 40 meV per Y atom), diamond Si and grey Sn."]}, "run_times": {"this_property": ["r²SCAN single point, 11 runs: from 14 s (16 atoms, 288 k-points) to 2.8 min (32 atoms, 75 k-points, spin-polarised, light settings) on 4 vCPUs, summing to 9.2 min.", "r²SCAN relaxation (16 atoms, 150 k-points, 4 steps): 59 s on 4 vCPUs (AMD EPYC 7R43).", "r²SCAN single point with band energies (16 atoms, 150 k-points, bands at 78 k-points): 3 s on one H100 GPU.", "The learned potential PET-MAD, first guess at the structure, which DFT may not use (16 atoms): 13 s on 4 vCPUs (AMD EPYC).", "r²SCAN single point, 7 runs (16 atoms): from 20 s (96 k-points, light settings) to 3.8 min (96 k-points, spin-polarised, light settings) on 4 vCPUs, summing to 9.3 min.", "r²SCAN single point, 8 runs: from 18 s (16 atoms, 288 k-points) to 16 min (64 atoms, 72 k-points, spin-polarised) on 16 vCPUs (Intel Xeon), summing to 30 min.", "r²SCAN relaxation, 2 runs (4 steps): 17 s (16 atoms, 150 k-points) and 8.1 min (64 atoms, 32 k-points, spin-polarised) on 16 vCPUs.", "r²SCAN single point with band energies (16 atoms, 288 k-points, bands at 68 k-points, spin-polarised): 66 s on 16 vCPUs (Intel Xeon).", "The learned potential PET-OMat, relaxations of the shaken end members, with the choice of their supercell (64 atoms): 25 s on 4 vCPUs (AMD EPYC).", "icet and the learned potential PET-OMat, search for a special quasirandom structure, and its relaxation to start DFT from (64 atoms): 32 s on 4 vCPUs (AMD EPYC).", "Together these used 12 vCPU-hours and 3 s of an H100.", "Its runs, timed or not, include those on its pure end members."]}}